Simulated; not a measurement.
{"series": "Non-metal atoms through monolayer 1H-MoS₂ with two S vacancies, one in each face and as close as they can be", "what_changes": "the atom", "about": "These values are gathered from the members' own records, and the series may have further members that aren't given here. A pair of members is compared in the methods that have both. The methods disagree on it if two put it in opposite orders, each by more than any stated margin, and it's otherwise too close to tell if one is within that margin. Signs are counted likewise. A percentage is null where the mean size is within the margin. Agreement between methods doesn't show that they're right.", "quantities": [{"quantity": "the barrier for one neutral atom to pass through, from where it lands on the upper face (0 where it falls into the opening; a low one can hide a deep trap, as it leaves out the energy to get away), in eV", "methods_and_checks": ["Plane-wave PAW DFT in VASP 6.6.1, on a neutral, free-standing sheet. r²SCAN+rVV10 (in TaS₂ and NbS₂, rev-vdW-DF2) relaxed the minima and paths, which the learned potential PET-MAD-S 1.6 proposed, and the other functionals are single points at its structures. Energies are static, with no zero-point terms. This kind missed its only measured barrier: r²SCAN+rVV10 gives 4.2 eV for H through flat graphene, four times the 1.0 eV that one lab infers for it (Sun et al., arXiv:1912.09220), perhaps of another process. H's binding to graphene is within 3% of a value inferred from its lifetime on graphite, and Si's bond in graphene's vacancy within 4% of its imaged length. Six of seven observed sites or moments are right. The exception is H on h-BN, which is seen on B in a thin film, and here rests unbonded. Nothing is checked for the chalcogenides, or for a barrier at a defect. The search can miss a lower path or minimum. Two random cases that were searched again, harder and from another seed, gave the same within 1 meV, which is too few to say how often. The cell's size is still untested for atoms. The other functionals are at the main one's lattice constant, so part of their spread is strain. In graphene and h-BN, RPBE gains about 0.8 eV for each Å by which the sheet's bonds lengthen in all, which can be most of a low barrier, and rev-vdW-DF2 a third of that. "], "members": [{"member": "H", "note": "In r²SCAN+rVV10 the top lies 2.4 eV under the free atom, so the barrier and any rate are only those of moving between two bound sites, and not of getting free. In r²SCAN+rVV10 the opening holds the atom 2.0 eV more tightly than the perfect sheet's face does, so getting away costs more than passing.", "r²SCAN+rVV10": 0.35, "HSE06+D3(BJ)": 0.35, "rev-vdW-DF2": 0.34, "RPBE+D3(0)": 0.37}, {"member": "B", "note": "In r²SCAN+rVV10 the top lies 4.9 eV under the free atom, so the barrier and any rate are only those of moving between two bound sites, and not of getting free. In r²SCAN+rVV10 the opening holds the atom 2.7 eV more tightly than the perfect sheet's face does, so getting away costs more than passing.", "r²SCAN+rVV10": 0.65, "HSE06+D3(BJ)": 0.63, "rev-vdW-DF2": 0.69, "RPBE+D3(0)": 0.7}, {"member": "C", "note": "In r²SCAN+rVV10 the top lies 7.5 eV under the free atom, so the barrier and any rate are only those of moving between two bound sites, and not of getting free.", "r²SCAN+rVV10": 0.45, "HSE06+D3(BJ)": 0.39, "rev-vdW-DF2": 0.49, "RPBE+D3(0)": 0.51}, {"member": "N", "note": "In r²SCAN+rVV10 the top lies 6.4 eV under the free atom, so the barrier and any rate are only those of moving between two bound sites, and not of getting free. From above the atom first stopped at a height of 0.9 Å, but a way with no hump of over 0.1 eV leads on from there to a minimum that is 0.32 eV lower, in r²SCAN+rVV10 on the quicker settings. So that minimum is taken as the landing. In r²SCAN+rVV10 the opening holds the atom 5.5 eV more tightly than the perfect sheet's face does, so getting away costs more than passing.", "r²SCAN+rVV10": 0.3, "HSE06+D3(BJ)": 0.3, "rev-vdW-DF2": 0.3, "RPBE+D3(0)": 0.31}, {"member": "O", "note": "In r²SCAN+rVV10 the top lies 5.9 eV under the free atom, so the barrier and any rate are only those of moving between two bound sites, and not of getting free. In r²SCAN+rVV10 the cell's moment is 0 μB at the upper landing and 2 at the top, so the barrier assumes that the spin changes freely on the way. In r²SCAN+rVV10 the opening holds the atom 3.7 eV more tightly than the perfect sheet's face does, so getting away costs more than passing.", "r²SCAN+rVV10": 1.21, "HSE06+D3(BJ)": 0.98, "rev-vdW-DF2": 1.37, "RPBE+D3(0)": 1.37}, {"member": "F", "note": "In r²SCAN+rVV10 the top lies 2.6 eV under the free atom, so the barrier and any rate are only those of moving between two bound sites, and not of getting free. In r²SCAN+rVV10 the opening holds the atom 3.3 eV more tightly than the perfect sheet's face does, so getting away costs more than passing.", "r²SCAN+rVV10": 2.12, "HSE06+D3(BJ)": 1.64, "rev-vdW-DF2": 2.39, "RPBE+D3(0)": 2.33}, {"member": "Si", "note": "In r²SCAN+rVV10 the top lies 1.7 eV under the free atom, so the barrier and any rate are only those of moving between two bound sites, and not of getting free. In r²SCAN+rVV10 the cell's moment is 0 μB at the upper landing and 4 at the top, so the barrier assumes that the spin changes freely on the way. From above the atom first stopped at a height of 2.1 Å, but a way with no hump of over 0.1 eV leads on from there to a minimum that is 0.72 eV lower, in r²SCAN+rVV10 on the quicker settings, if the spin changes freely. So that minimum is taken as the landing.", "r²SCAN+rVV10": 2.48, "HSE06+D3(BJ)": 2.39, "rev-vdW-DF2": 2.75, "RPBE+D3(0)": 2.65}, {"member": "P", "note": "In r²SCAN+rVV10 the top lies 2.5 eV under the free atom, so the barrier and any rate are only those of moving between two bound sites, and not of getting free. In r²SCAN+rVV10 the opening holds the atom 3.8 eV more tightly than the perfect sheet's face does, so getting away costs more than passing.", "r²SCAN+rVV10": 2.1, "HSE06+D3(BJ)": 1.93, "rev-vdW-DF2": 2.14, "RPBE+D3(0)": 2.14}, {"member": "S", "note": "In r²SCAN+rVV10 the top lies 3.3 eV under the free atom, so the barrier and any rate are only those of moving between two bound sites, and not of getting free. In r²SCAN+rVV10 the cell's moment is 0 μB at the upper landing and 2 at the top, so the barrier assumes that the spin changes freely on the way. In r²SCAN+rVV10 the opening holds the atom 3.9 eV more tightly than the perfect sheet's face does, so getting away costs more than passing. The guest is one of the sheet's own elements, so it can fill an empty site, or change places with one of the sheet's atoms. Only its own passage was searched, and such an exchange may be far easier, so no rate is given.", "r²SCAN+rVV10": 2.63, "HSE06+D3(BJ)": 2.39, "rev-vdW-DF2": 2.81, "RPBE+D3(0)": 2.73}, {"member": "Cl", "r²SCAN+rVV10": 3.31, "HSE06+D3(BJ)": 2.97, "rev-vdW-DF2": 3.27, "RPBE+D3(0)": 3.28}, {"member": "Se", "note": "In r²SCAN+rVV10 the top lies 1.5 eV under the free atom, so the barrier and any rate are only those of moving between two bound sites, and not of getting free. In r²SCAN+rVV10 the cell's moment is 0 μB at the upper landing and 2 at the top, so the barrier assumes that the spin changes freely on the way.", "r²SCAN+rVV10": 3.6, "HSE06+D3(BJ)": 3.27, "rev-vdW-DF2": 3.76, "RPBE+D3(0)": 3.71}, {"member": "Br", "note": "In r²SCAN+rVV10 the top lies 0.8 eV over the free atom, so a landed atom leaves the sheet more easily than it passes, unless leaving has as high a barrier, which wasn't calculated.", "r²SCAN+rVV10": 3.97, "HSE06+D3(BJ)": 3.49, "rev-vdW-DF2": 3.88, "RPBE+D3(0)": 4.04}], "agreement": {"margin": 0.1, "all methods": {"on_each_member's_sign": {"agree": 12, "disagree": 0}, "on_each_pair's_order": {"agree": 61, "disagree": 1, "too_close_to_tell": 4}}, "HSE06+D3(BJ) against r²SCAN+rVV10": {"on_each_member's_sign": {"agree": 12, "disagree": 0}, "on_each_pair's_order": {"agree": 61, "disagree": 0, "too_close_to_tell": 5}, "mean_difference": -0.203, "mean_absolute_difference_as_percent_of_the_mean_size": 10.5, "mean_absolute_difference_in_changes_between_members_as_percent_of_their_mean_size": 13.3}, "rev-vdW-DF2 against r²SCAN+rVV10": {"on_each_member's_sign": {"agree": 12, "disagree": 0}, "on_each_pair's_order": {"agree": 62, "disagree": 0, "too_close_to_tell": 4}, "mean_difference": 0.085, "mean_absolute_difference_as_percent_of_the_mean_size": 5.6, "mean_absolute_difference_in_changes_between_members_as_percent_of_their_mean_size": 8.9}, "RPBE+D3(0) against r²SCAN+rVV10": {"on_each_member's_sign": {"agree": 12, "disagree": 0}, "on_each_pair's_order": {"agree": 62, "disagree": 0, "too_close_to_tell": 4}, "mean_difference": 0.0808, "mean_absolute_difference_as_percent_of_the_mean_size": 4.4, "mean_absolute_difference_in_changes_between_members_as_percent_of_their_mean_size": 5.4}}}, {"quantity": "the atom's binding energy in the deepest minimum that was found at the opening with the sheet's atoms in their places, from the free atom (positive where it binds), in eV", "methods_and_checks": ["Plane-wave PAW DFT in VASP 6.6.1, on a neutral, free-standing sheet. r²SCAN+rVV10 (in TaS₂ and NbS₂, rev-vdW-DF2) relaxed the minima and paths, which the learned potential PET-MAD-S 1.6 proposed, and the other functionals are single points at its structures. Energies are static, with no zero-point terms. This kind missed its only measured barrier: r²SCAN+rVV10 gives 4.2 eV for H through flat graphene, four times the 1.0 eV that one lab infers for it (Sun et al., arXiv:1912.09220), perhaps of another process. H's binding to graphene is within 3% of a value inferred from its lifetime on graphite, and Si's bond in graphene's vacancy within 4% of its imaged length. Six of seven observed sites or moments are right. The exception is H on h-BN, which is seen on B in a thin film, and here rests unbonded. Nothing is checked for the chalcogenides, or for a barrier at a defect. The search can miss a lower path or minimum. Two random cases that were searched again, harder and from another seed, gave the same within 1 meV, which is too few to say how often. The cell's size is still untested for atoms. The other functionals are at the main one's lattice constant, so part of their spread is strain. In graphene and h-BN, RPBE gains about 0.8 eV for each Å by which the sheet's bonds lengthen in all, which can be most of a low barrier, and rev-vdW-DF2 a third of that. "], "members": [{"member": "H", "r²SCAN+rVV10": 2.79, "HSE06+D3(BJ)": 2.94, "rev-vdW-DF2": 2.75, "RPBE+D3(0)": 2.58}, {"member": "B", "r²SCAN+rVV10": 5.54, "HSE06+D3(BJ)": 5.93, "rev-vdW-DF2": 5.38, "RPBE+D3(0)": 5.23}, {"member": "C", "r²SCAN+rVV10": 8.0, "HSE06+D3(BJ)": 8.38, "rev-vdW-DF2": 8.02, "RPBE+D3(0)": 7.71}, {"member": "N", "r²SCAN+rVV10": 6.66, "HSE06+D3(BJ)": 6.94, "rev-vdW-DF2": 6.84, "RPBE+D3(0)": 6.43}, {"member": "O", "r²SCAN+rVV10": 7.1, "HSE06+D3(BJ)": 6.88, "rev-vdW-DF2": 7.31, "RPBE+D3(0)": 6.71}, {"member": "F", "r²SCAN+rVV10": 4.68, "HSE06+D3(BJ)": 4.5, "rev-vdW-DF2": 4.67, "RPBE+D3(0)": 4.12}, {"member": "Si", "r²SCAN+rVV10": 4.2, "HSE06+D3(BJ)": 4.93, "rev-vdW-DF2": 4.14, "RPBE+D3(0)": 3.9}, {"member": "P", "r²SCAN+rVV10": 4.58, "HSE06+D3(BJ)": 5.23, "rev-vdW-DF2": 4.64, "RPBE+D3(0)": 4.31}, {"member": "S", "r²SCAN+rVV10": 5.94, "HSE06+D3(BJ)": 6.41, "rev-vdW-DF2": 5.99, "RPBE+D3(0)": 5.58}, {"member": "Cl", "r²SCAN+rVV10": 3.75, "HSE06+D3(BJ)": 4.17, "rev-vdW-DF2": 3.67, "RPBE+D3(0)": 3.27}, {"member": "Se", "r²SCAN+rVV10": 5.13, "HSE06+D3(BJ)": 5.7, "rev-vdW-DF2": 5.19, "RPBE+D3(0)": 4.76}, {"member": "Br", "r²SCAN+rVV10": 3.14, "HSE06+D3(BJ)": 3.7, "rev-vdW-DF2": 3.06, "RPBE+D3(0)": 2.69}], "agreement": {"margin": 0.1, "all methods": {"on_each_member's_sign": {"agree": 12, "disagree": 0}, "on_each_pair's_order": {"agree": 63, "disagree": 1, "too_close_to_tell": 2}}, "HSE06+D3(BJ) against r²SCAN+rVV10": {"on_each_member's_sign": {"agree": 12, "disagree": 0}, "on_each_pair's_order": {"agree": 63, "disagree": 1, "too_close_to_tell": 2}, "mean_difference": 0.35, "mean_absolute_difference_as_percent_of_the_mean_size": 8.1, "mean_absolute_difference_in_changes_between_members_as_percent_of_their_mean_size": 18.0}, "rev-vdW-DF2 against r²SCAN+rVV10": {"on_each_member's_sign": {"agree": 12, "disagree": 0}, "on_each_pair's_order": {"agree": 65, "disagree": 0, "too_close_to_tell": 1}, "mean_difference": 0.0125, "mean_absolute_difference_as_percent_of_the_mean_size": 1.6, "mean_absolute_difference_in_changes_between_members_as_percent_of_their_mean_size": 6.6}, "RPBE+D3(0) against r²SCAN+rVV10": {"on_each_member's_sign": {"agree": 12, "disagree": 0}, "on_each_pair's_order": {"agree": 65, "disagree": 0, "too_close_to_tell": 1}, "mean_difference": -0.352, "mean_absolute_difference_as_percent_of_the_mean_size": 6.9, "mean_absolute_difference_in_changes_between_members_as_percent_of_their_mean_size": 6.5}}}]}